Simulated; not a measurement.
{"formula": "BeO", "space_group": "P4_2/mnm", "property": "point defect", "of": {"defect": "F on O's site"}, "method": {"name": "DD-RSH-CAM supercell at one k-point, with the atoms held where r²SCAN left them after a search in PBEsol, and corrected for its size", "program": "VASP 6.6.1, with our DFT code for the band gap and the permittivities, and pydefect 0.10.1 for the correction", "known_error": "Seventeen donors' levels were 0.19 eV from measured ones on average, but the six deeper than 0.1 eV were 0.4 off and the worst 1.7."}, "notes": ["Charges from +1 to −1 were calculated, in a supercell of 128 atoms whose images lie 10.7 Å apart. There, at one mean-value k-point, away from Γ, VASP relaxed ten defect structures with PBEsol, and then, with r²SCAN, the best at each charge that the defect held. A relaxation stops, often at its first step in the second functional, once it is predicted to gain under 4 meV more in the first or 8 meV in the second, and that gain is counted. One that runs out of steps may have up to 50 meV left. The size correction (after Kumagai and Oba) uses a static permittivity of 5.7 to 7.3 by axis.", "Only the nearest neighbours are listed, so longer bonds may be left out.", "In our tests on nine oxides of Zn, Cd or main-group metals, DD-RSH-CAM's gap was always wider than the measured one, by 0.7 eV on average. So this gap may be too wide, and levels may lie nearer one edge or both than is given.", "The remaining notes are on the crystal's structure and ground state.", "A real form can lie above another if it is made at high pressure or temperature. DFT can also misrank two forms, as r²SCAN puts rutile above anatase, and hcp Co above bcc.", "The gap in r²SCAN is typically 20 to 30% too narrow, by our tests."], "caution": "The crystal's structure or ground state is in some doubt; see the notes after the results.", "values": {"host_band_gap_eV": 11.34, "stable_charges": [1, -1], "transition_levels": [{"charges": "+1/-1", "above_valence_band_eV": 8.9, "below_conduction_band_eV": 2.44}]}, "structure": {"cell": {"a": 4.604, "c": 2.683}, "sites": [["Be", "4f", 0.1733, 0.1733, 0], ["O", "4g", 0.1889, 0.8111, 0]], "relaxed_in": "r²SCAN", "starting_structure": "a calculated one from the Materials Project"}, "ground_state": {"method": "r²SCAN", "program": "our DFT code", "energy_above_hull_meV_per_atom": 15, "magnetic_order": "none"}, "notes_on_the_results": {"notes": ["VASP then ran DD-RSH-CAM on three of the defect's structures and on the perfect cell, with the atoms held. Those are the states that were stable in r²SCAN or might become so, and the hybrid hasn't tested any other charge. The valence-band top is the perfect cell's highest level, moved by r²SCAN's step from its k-point to the true top, and the gap of 11.3 eV is DD-RSH-CAM's by our DFT code. DD-RSH-CAM's share of exact exchange falls from 100% at short range to 35% at long range, which is the inverse of the crystal's electronic permittivity, and is half way between at 0.3 Å.", "As the Fermi level rises through the gap, the defect's charge goes from +1 to −1. (+1/−1) lies 8.90 eV above the valence-band top and 2.44 eV below the conduction-band bottom. It takes more than one electron at once (negative U), and there the charge 0 lies 0.57 eV higher.", "Counting from the valence-band top, the study from r²SCAN's energies, in HSE06's gap of 9.1 eV, has (+1/−1) at 7.43 eV. That puts (+1/−1) 1.70 eV below HSE06's conduction-band bottom.", "At a charge of +1, it has 4 Be at 1.72 to 1.96 Å, where O had 4 Be at 1.61 to 1.67 Å. At a charge of −1, it has 3 Be at 1.56 to 1.80 Å, where O had 4 Be at 1.61 to 1.67 Å (of which 1 Be is now 2.50 Å away), and lies 1.0 Å off the site, and one Be atom has moved 0.8 Å towards the defect's site.", "The remaining notes are on the crystal's structure and ground state.", "The crystal lies 15 meV per atom above another structure of this formula, a measured one (COD 9008861) in space group P6_3mc."]}, "run_times": {"this_property": ["Our DFT code, r²SCAN DFPT permittivity and Born charges with their ground state (8 atoms, 160 k-points, further k-points of its own for the field's response): 5 s on 4 vCPUs (AMD EPYC).", "Our DFT code, RPA@r²SCAN dielectric matrix at one q-point with its ground state (8 atoms, 8 k-points, 511 empty bands, 150 eV screening cutoff): 4 s on 4 vCPUs (AMD EPYC).", "Our DFT code, DD-RSH-CAM single point (8 atoms, 108 k-points): 7 s on 16 vCPUs (AMD EPYC).", "Our DFT code, DD-RSH-CAM's screened stand-in single point with band energies (8 atoms, 108 k-points, bands at 1 k-point): 8 s on 16 vCPUs (AMD EPYC).", "Our DFT code, r²SCAN single point (8 atoms, 160 k-points): 4 s on 4 vCPUs (AMD EPYC).", "Our DFT code, HSE06 single point with band energies (8 atoms, 108 k-points, bands at 1 k-point): 7 s on 16 vCPUs (AMD EPYC).", "Our DFT code, r²SCAN single point with band energies (8 atoms, 539 k-points, bands at 4 k-points): 5 s on 4 vCPUs (AMD EPYC).", "Our DFT code, r²SCAN DFPT Γ-point phonons, permittivity and Born charges with their ground state (8 atoms, 160 k-points, further k-points of its own for the field's response): 12 s on 4 vCPUs (AMD EPYC).", "pydefect, finite-size charge corrections, 11 runs: 2 to 3 s each on 4 vCPUs, summing to 27 s.", "Its runs, timed or not, include those on the perfect crystal, and the semilocal search for the defect's structures."]}}